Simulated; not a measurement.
{"formula": "GdSF", "space_group": "P4/nmm", "property": "shifts of the vibrations at Γ with pressure", "method": {"name": "harmonic modes at Γ, from force constants by displacements in r²SCAN, in cells with 2% less and more volume, with the shape and atoms relaxed, in the same magnetic order", "program": "The DFT code, with our own scripts for the modes and their slopes", "known_error": "We haven't tested a magnet's slopes against measurement, but in 14 insulators without moments, half of 62 measured slopes, all under 10 cm⁻¹ per GPa, were met within 0.4."}, "notes": ["A Grüneisen parameter is −d ln ν/d ln V, and a slope is that times the frequency over the bulk modulus, both at zero pressure and 0 K.", "In our tests, two codes' Grüneisen parameters differed by up to 0.15 for lines above 170 cm⁻¹, and mostly by up to 0.4 for those from 90 to 150, and none under 90 was compared. For a line near 90 cm⁻¹ that pressure softens fast, they were −5.9 and −4.4.", "Polar modes are taken at their transverse frequencies.", "The magnetic order lowers the symmetry, and so splits some lines. Their means are given.", "The remaining notes are on the crystal's structure and ground state.", "The gap in r²SCAN is typically 20 to 30% too narrow, by our tests.", "r²SCAN can choose the wrong magnetic order, or give one to a crystal that really has none."], "values": {"highest_mode_slope_cm-1_per_GPa": 4.4, "highest_mode_gruneisen_parameter": 1.35, "least_gruneisen_parameter_of_modes_from_50_cm-1": 1.35, "modes": [{"frequency_cm-1": 87, "symmetry": "Eg", "allowed_in": "Raman", "gruneisen_parameter": 2.1, "slope_cm-1_per_GPa": 1.6, "kinetic_energy_and_motion": "Gd 96%"}, {"frequency_cm-1": 159, "symmetry": "A1g", "allowed_in": "Raman", "gruneisen_parameter": 1.6, "slope_cm-1_per_GPa": 2.4, "kinetic_energy_and_motion": "Gd 99%"}, {"frequency_cm-1": 192, "symmetry": "A2u", "allowed_in": "infrared", "gruneisen_parameter": 3.14, "slope_cm-1_per_GPa": 5.4, "kinetic_energy_and_motion": "S 52%, Gd 24%, F 23%"}, {"frequency_cm-1": 196, "symmetry": "Eu", "allowed_in": "infrared", "gruneisen_parameter": 2.95, "slope_cm-1_per_GPa": 5.2, "kinetic_energy_and_motion": "F 62%, Gd 21%, S 17%; stretches Gd–F"}, {"frequency_cm-1": 213, "symmetry": "Eu", "allowed_in": "infrared", "gruneisen_parameter": 2.16, "slope_cm-1_per_GPa": 4.1, "kinetic_energy_and_motion": "S 68%, F 28%"}, {"frequency_cm-1": 252, "symmetry": "Eg", "allowed_in": "Raman", "gruneisen_parameter": 1.77, "slope_cm-1_per_GPa": 4.0, "kinetic_energy_and_motion": "S 93%"}, {"frequency_cm-1": 268, "symmetry": "B1g", "allowed_in": "Raman", "gruneisen_parameter": 2.14, "slope_cm-1_per_GPa": 5.1, "kinetic_energy_and_motion": "F 100%; stretches Gd–F"}, {"frequency_cm-1": 278, "symmetry": "A1g", "allowed_in": "Raman", "gruneisen_parameter": 1.38, "slope_cm-1_per_GPa": 3.4, "kinetic_energy_and_motion": "S 99%"}, {"frequency_cm-1": 318, "symmetry": "Eg", "allowed_in": "Raman", "gruneisen_parameter": 1.56, "slope_cm-1_per_GPa": 4.5, "kinetic_energy_and_motion": "F 97%; stretches Gd–F"}, {"frequency_cm-1": 361, "symmetry": "A2u", "allowed_in": "infrared", "gruneisen_parameter": 1.35, "slope_cm-1_per_GPa": 4.4, "kinetic_energy_and_motion": "F 67%, S 33%; stretches Gd–F"}], "bulk_modulus_GPa": 111, "percent_change_of_axes_for_1_percent_of_volume": {"a": 0.32, "c": 0.36}}, "structure": {"origin_choice": 2, "cell": {"a": 3.836, "c": 6.859}, "sites": [["Gd", "2c", 0.25, 0.25, 0.2287], ["S", "2c", 0.25, 0.25, 0.6465], ["F", "2a", 0.75, 0.25, 0]], "relaxed_in": "r²SCAN", "starting_structure": "a measured one from the Crystallography Open Database"}, "ground_state": {"method": "r²SCAN", "program": "dft", "energy_above_hull_meV_per_atom": 0, "magnetic_order": "antiferromagnetic"}, "notes_on_the_results": {"notes": ["A separate calculation of its harmonic spectrum, by frozen waves, found no imaginary mode at its own wavevectors."]}, "run_times": {"this_property": ["r²SCAN relaxation in a fixed cell, 7 runs (12 atoms, 180 k-points, spin-polarised): from 12 s (2 steps) to 20 s (3 steps) on 16 vCPUs, summing to 2.0 min.", "r²SCAN finite-difference Γ-point phonons with their ground state, 3 runs (12 atoms, 72 k-points, spin-polarised): 2.4 to 4.4 min each on 16 vCPUs (Intel Xeon), summing to 9.4 min.", "Together these used 3.0 vCPU-hours."]}}